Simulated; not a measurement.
{"formula": "MgRh3In3", "space_group": "R-3m", "property": "Bader charges", "method": {"name": "r²SCAN, with Bader's analysis of the density", "program": "our DFT code", "known_error": "In our tests on over 100 crystals, our DFT code's and VASP's mean charges of an element differed by 0.01 e in the median, and by about 0.3 e at most, in perchlorates, where our DFT code's match a calculation with all the electrons."}, "notes": ["A Bader charge is not an oxidation state: in a salt it's usually smaller, and in an alloy it also counts how the atoms share the space.", "Our own script averages the atoms' charges, and gives any maximum of the density on a bond between two like atoms of a non-metal or metalloid to those atoms.", "Electrons between the atoms, as in an electride, count as an atom's unless the density has a maximum there."], "caution": "The crystal's structure or ground state is in some doubt; see the notes after the results.", "values": {"mean_charges_e": {"Mg": 1.59, "Rh": -1.0, "In": 0.47}, "mean_basin_volumes_Å3": {"Mg": 6.0, "Rh": 21.5, "In": 18.5}}, "structure": {"cell": {"a": 8.947, "c": 5.457}, "sites": [["Mg", "3a", 0, 0, 0], ["Rh", "9d", 0.5, 0, 0.5], ["In", "9e", 0.5, 0, 0]], "relaxed_in": "r²SCAN", "starting_structure": "a calculated one from the Alexandria database"}, "ground_state": {"method": "r²SCAN", "program": "our DFT code", "energy_above_hull_meV_per_atom": 17, "magnetic_order": "ferromagnetic"}, "notes_on_the_results": {"notes": ["The remaining notes are on the crystal's structure and ground state.", "DFT often gives a metal weak moments that the real one lacks, so this one's may not be real."]}, "run_times": {"this_property": ["Our DFT code, r²SCAN single point with Bader charges (7 atoms, 9×9×9 k-mesh, spin-polarised): 70 s on 4 vCPUs (AMD EPYC)."]}}